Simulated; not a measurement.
{"formula": "Ba3Si4P6", "space_group": "P2_1/m", "property": "Seebeck coefficient against doping and temperature", "of": {"carriers": "electrons"}, "method": {"name": "Boltzmann equation at a constant relaxation time, on r²SCAN's bands with spin–orbit coupling", "program": "The DFT code and BoltzTraP2 26.3.1", "known_error": "In our tests on 18 doped crystals with gaps under 1 eV in r²SCAN, it missed 76 measured coefficients by 24 μV/K in the median, and nine in ten by under 100. Our checks add no k-points between the lines that a note describes, so a value can occasionally be off by several times what they show, above all where many bands cross near an edge, as in a supercell."}, "notes": ["Each mass is that of one parabolic band with as many electrons and the same conductivity or Seebeck coefficient. Those are of the electrons alone, and count the undoped crystal's own among them.", "While one sign of carrier conducts, the coefficient depends on how the relaxation time changes with energy, and not on its length. The second set of values has scattering in proportion to the density of states, which in doped crystals missed measurements by more, nearly always falling short, and sometimes had the wrong sign.", "The highest power factor is sought among the dopings of 10¹⁷ to 10²¹ per cm³ that give the coefficient the carriers' own sign, and leave the Fermi level within 0.5 eV of the gap.", "Doping only moves the Fermi level in the static crystal's bands, which is crude at 10²¹ per cm³. Phonon drag and polarons are left out, and whether the crystal can be so doped or so heated isn't calculated."], "caution": "Some of these results are doubtful; see the notes after them.", "values": {"net_doping_per_cm3": [1e+18, 1e+19, 1e+20, 1e+21], "seebeck_coefficient_microvolt_per_K": {"300 K": [-448, -254, -96, -24], "600 K": [-541, -347, -166, -45], "900 K": [-354, -395, -213, -63]}, "seebeck_coefficient_with_scattering_by_density_of_states_microvolt_per_K": {"300 K": [-399, -207, -57, -11], "600 K": [-484, -291, -116, -29], "900 K": [-328, -339, -162, -45]}, "seebeck_coefficient_by_axis_microvolt_per_K": {"best conducting": {"300 K": [-449, -256, -100, -24], "600 K": [-548, -352, -172, -47], "900 K": [-495, -406, -220, -65]}, "second": {"300 K": [-444, -250, -80, -14], "600 K": [-508, -318, -126, -23], "900 K": [172, -335, -157, -45]}, "third": {"300 K": [-439, -245, -84, -19], "600 K": [-511, -329, -147, -14], "900 K": [-100, -334, -190, -18]}}, "conductivity_over_relaxation_time_1e18_per_ohm_m_s": {"300 K": [0.065, 0.65, 6.2, 50], "600 K": [0.062, 0.62, 6.0, 49], "900 K": [0.12, 0.6, 5.7, 48]}, "conductivity_over_relaxation_time_by_axis_1e18_per_ohm_m_s": {"best conducting": {"300 K": [0.15, 1.5, 15, 140], "600 K": [0.15, 1.5, 15, 140], "900 K": [0.27, 1.5, 15, 130]}, "second": {"300 K": [0.023, 0.23, 2.1, 7.7], "600 K": [0.02, 0.2, 1.7, 7.2], "900 K": [0.05, 0.16, 1.4, 6.9]}, "third": {"300 K": [0.017, 0.17, 1.4, 3.7], "600 K": [0.015, 0.14, 1.3, 4.0], "900 K": [0.042, 0.13, 1.1, 4.1]}}, "undoped_seebeck_coefficient_microvolt_per_K": {"300 K": -210, "600 K": -199, "900 K": -200}, "undoped_seebeck_coefficient_with_scattering_by_density_of_states_microvolt_per_K": {"300 K": 30, "600 K": -137, "900 K": -203}, "undoped_seebeck_coefficient_by_axis_microvolt_per_K": {"best conducting": {"300 K": -831, "600 K": -544, "900 K": -450}, "second": {"300 K": 522, "600 K": 444, "900 K": 367}, "third": {"300 K": 693, "600 K": 209, "900 K": 101}}, "undoped_conductivity_over_relaxation_time_1e18_per_ohm_m_s": {"300 K": 2.3e-06, "600 K": 0.0053, "900 K": 0.095}, "undoped_conductivity_over_relaxation_time_by_axis_1e18_per_ohm_m_s": {"best conducting": {"300 K": 3.9e-06, "600 K": 0.0096, "900 K": 0.18}, "second": {"300 K": 1.6e-06, "600 K": 0.0033, "900 K": 0.059}, "third": {"300 K": 1.4e-06, "600 K": 0.003, "900 K": 0.041}}, "undoped_carriers_of_each_sign_per_cm3": {"300 K": 20000000000000.0, "600 K": 5.3e+16, "900 K": 1.1e+18}, "fermi_level_above_the_conduction_band_bottom_eV": {"300 K": [-0.07, 0.0, 0.1, 0.43], "600 K": [-0.19, -0.07, 0.08, 0.43], "900 K": [-0.3, -0.16, 0.04, 0.42]}, "conductivity_mass_in_electron_masses": {"300 K": [0.43, 0.44, 0.45, 0.57], "600 K": [0.46, 0.46, 0.47, 0.57], "900 K": [0.48, 0.48, 0.49, 0.59]}, "seebeck_mass_in_electron_masses": {"300 K": [0.7, 0.7, 0.74, 0.79], "600 K": [0.74, 0.74, 0.76, 0.76], "900 K": [0.76, 0.76, 0.77, 0.71]}, "highest_power_factor_over_relaxation_time_1e10_W_per_m_K2_s": {"300 K": 5.9, "600 K": 17, "900 K": 29}, "doping_at_that_power_factor_per_cm3": {"300 K": 6e+19, "600 K": 2e+20, "900 K": 3e+20}, "seebeck_coefficient_at_that_power_factor_microvolt_per_K": {"300 K": -126, "600 K": -131, "900 K": -144}, "gap_of_these_bands_eV": 0.69}, "structure": {"cell": {"a": 7.548, "b": 7.334, "c": 11.597, "beta": 99.36}, "sites": [["Ba", "2e", 0.0016, 0.25, 0.0062], ["Ba", "2e", 0.4124, 0.25, 0.6481], ["Ba", "2e", 0.9083, 0.25, 0.6371], ["Si", "2e", 0.3228, 0.25, 0.2974], ["Si", "2e", 0.8261, 0.25, 0.2974], ["Si", "4f", 0.4773, 0.5785, 0.9097], ["P", "2e", 0.1036, 0.25, 0.413], ["P", "2e", 0.6031, 0.25, 0.4133], ["P", "4f", 0.2024, 0.5022, 0.8178], ["P", "4f", 0.2936, 0.0023, 0.1822]], "relaxed_in": "r²SCAN", "starting_structure": "a measured one from the Crystallography Open Database"}, "ground_state": {"method": "r²SCAN", "program": "dft", "energy_above_hull_meV_per_atom": 0, "magnetic_order": "none"}, "notes_on_the_results": {"notes": ["The undoped crystal's own electrons and holes change the coefficient by 10 μV/K or more up to 10¹⁸ per cm³ at 900 K, and the second set's often at heavier doping and lower temperature too. Those values hang on the gap, and on giving electrons and holes the same relaxation time. r²SCAN usually makes a gap too narrow. HSE06 gives these bands a gap of 1.08 eV.", "The bands have a gap of 0.69 eV, against a gap of 0.69 eV without spin–orbit coupling.", "Within 0.3 eV of their bottom, the conduction bands have minima at the zone-boundary point k = (0, 0, 0.5) (one valley). Here k is in the reciprocal axes of the conventional cell. Valleys with a barrier of under 15 meV between them count as one. Where two bands cross, the interpolation can make the crossing look like a valley.", "The sums count the calculated bands' states within 1.2 eV of the band edges, with BoltzTraP2's limit on the Fermi function's argument (fd._FD_XMAX) set to 60. For the second set, our script finds the mean squared velocity at each energy in bins of 0.005 meV, on up to eight randomly shifted k-meshes.", "BoltzTraP2 interpolated the bands from 791 k-points that symmetry leaves distinct, and misses further points near the edges by about 1 meV. The crystal's lattice planes lie up to 11.4 Å apart, so each k-point near a band edge was put on a line of 16 across the zone, at right angles to those planes. As a check, the sums were repeated with lines of half as many, and with a Fourier series that is smoother from one line to the next, each time with other random shifts. That changes the given tables of Seebeck coefficients and conductivities by 1% or less, with a coefficient's size taken as at least 86 μV/K and at most 500.", "The undoped values hang on the gap, and the coefficient above all on the assumption that electrons and holes have the same relaxation time. At 300 K the two sets disagree even in its sign, so the bands alone don't settle it. At 300 and 600 K they hold only for a perfect crystal, since a real one's defects can outnumber so few carriers.", "The values without an axis are for grains of all orientations side by side. In so low a symmetry the axes are the conductivity's principal ones, which are found anew at each doping and temperature. It can conduct under 5% as well along the third as it does at best, so the coefficient there is of little use, and a few carriers of the other sign can set it.", "The remaining notes are on the crystal's structure and ground state.", "At its size, the gap in r²SCAN is typically 20 to 40% too narrow, by our tests, and can be under half the real one."]}, "run_times": {"this_property": ["r²SCAN+SOC single point with band energies, 6 runs (26 atoms, 36 k-points): from 40 s (bands at 22 k-points) to 9.1 min (bands at 186 k-points) on 16 vCPUs, summing to 28 min.", "BoltzTraP2, band interpolation and Boltzmann transport, 3 runs (26 atoms, 18 bands): from 13 s (397 irreducible k-points) to 19 s (791 irreducible k-points) on 4 vCPUs (AMD EPYC), summing to 50 s.", "BoltzTraP2, band interpolation and search for valleys (26 atoms, 18 bands, 239 irreducible k-points): 3 s on 4 vCPUs (AMD EPYC).", "Together these used 7.5 vCPU-hours."]}}